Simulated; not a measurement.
{"formula": "Ca3PtSi3", "space_group": "C2/m", "property": "electric field gradients and quadrupole couplings", "method": {"name": "r²SCAN", "program": "dft", "known_error": "These runs use's own PAW data, which differ from the ground state's."}, "notes": ["The gradients are for atoms at rest. Vzz is the tensor's principal value of largest size. A coupling is the size of eQVzz/h, for the isotope's tabulated quadrupole moment Q (Stone, IAEA, INDC(NDS)-0833, 2021). A site's number counts its element's sites in the structure's order.", "Spin–orbit coupling is left out, which can move the gradients at and beside Pt. In our tests it moved some heavy elements' by next to nothing, and Bi's in Bi₂Se₃ by over half.", "We haven't compared a gradient at Pt with measurement, so the known error doesn't cover it."], "caution": "Some of these results are doubtful; see the notes after them.", "values": {"sites": {"Ca1": {"Vzz_1e21_V_per_m2": -0.88, "asymmetry": 0.04, "isotope": "43Ca", "quadrupole_coupling_size_MHz": 0.868, "highest_NQR_line_MHz": 0.186}, "Ca2": {"Vzz_1e21_V_per_m2": -0.77, "asymmetry": 0.84, "isotope": "43Ca", "quadrupole_coupling_size_MHz": 0.758, "highest_NQR_line_MHz": 0.15}, "Ca3": {"Vzz_1e21_V_per_m2": -1.03, "asymmetry": 0.14, "isotope": "43Ca", "quadrupole_coupling_size_MHz": 1.01, "highest_NQR_line_MHz": 0.216}, "Pt": {"Vzz_1e21_V_per_m2": 23.7, "asymmetry": 0.22, "Vzz_axis": "towards a neighbouring Si"}, "Si1": {"Vzz_1e21_V_per_m2": -3.26, "asymmetry": 0.99}, "Si2": {"Vzz_1e21_V_per_m2": 2.83, "asymmetry": 0.47}, "Si3": {"Vzz_1e21_V_per_m2": 2.96, "asymmetry": 0.23}}}, "structure": {"cell": {"a": 10.578, "b": 4.366, "c": 13.96, "beta": 111.01}, "sites": [["Ca", "4i", 0.0321, 0, 0.379], ["Ca", "4i", 0.103, 0, 0.9221], ["Ca", "4i", 0.248, 0, 0.2306], ["Pt", "4i", 0.2477, 0, 0.6042], ["Si", "4i", 0.3624, 0, 0.4624], ["Si", "4i", 0.3979, 0, 0.9237], ["Si", "4i", 0.4524, 0, 0.7682]], "relaxed_in": "r²SCAN", "starting_structure": "a calculated one from the Alexandria database"}, "ground_state": {"method": "r²SCAN", "program": "dft", "energy_above_hull_meV_per_atom": 19, "magnetic_order": "none"}, "notes_on_the_results": {"notes": ["By Löwdin's projections in the DFT code, Pt's d orbitals hold 9.00 electrons, and dxy + dx²−y² − (dxz + dyz)/2 − dz² is −0.04, with z along the axis of Vzz. These counts move charge from anions to cations, so they compare only between sites with like neighbours, and to about 0.03 electron. A positive imbalance makes Vzz more positive, but uneven p orbitals, which aren't counted, often outweigh it.", "The gradient at Pt is what is left of large parts that cancel.", "At Ca1, Ca2, Ca3, Si1, Si2 and Si3, a coarser mesh of k-points may change the gradient by up to a quarter, or by 0.04 × 10²¹ V/m² where it is small.", "Where the asymmetry is near 1, Vzz's sign and axis say little."]}, "run_times": {"this_property": ["r²SCAN single point with electric field gradients (14 atoms, 735 k-points): 3.8 min on 4 vCPUs (Intel Xeon).", "r²SCAN single point with electric field gradients on a coarser k-mesh as a check (14 atoms, 288 k-points): 31 s on 4 vCPUs (Intel Xeon).", "r²SCAN single point (14 atoms, 288 k-points): 17 s on 16 vCPUs (AMD EPYC).", "Together these used 22 vCPU-minutes."]}}